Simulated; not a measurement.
{"formula": "Rb3NbPoSe3", "space_group": "R3m", "property": "orbital make-up of the electronic states", "method": {"name": "r²SCAN+rVV10, with Löwdin's projections of the states", "program": "our DFT code", "known_error": "In our tests on 61 crystals, our DFT code and VASP agreed within 0.05 eV on a centre and 1 point on a share nine times in ten, but another choice of orbitals often changes a share by 10 to 60% of itself, and typically moves a centre by 0.1 eV, or by 0.3 for an early metal's d and 0.7 for a metal's p."}, "notes": ["Our DFT code projects the states on free atoms' orbitals, made orthogonal by Löwdin's method, and our own script averages over energy, so counts and shares are approximate.", "A shell's centre is the mean energy of the middle 80% of its filled states, over all its element's atoms, and its marks are the means around their 10% and 90% points. Its count includes its share of the bonds, so a formally empty shell has one too.", "Energies are from the valence-band top, and states are counted down to −17 eV. A shell may have gaps between its marks, so its centre is a mean and needn't be a level. Weight in a distant band can pull a mark far out, and the centre too.", "The shares of the highest filled and the lowest empty state are means over any states that are degenerate with them. Those within 0.3 eV can differ, since a flatter band nearby can outweigh that state.", "The rest of the states lies in shells that aren't named, such as most elements' outer s, or in no orbital, as between the atoms. Most metals' empty p shells aren't projected on, so their neighbours' counts and shares take in part of that weight.", "These states are calculated without spin–orbit coupling, which would split Po 6p, Rb 4p and Se 4p.", "The remaining notes are on the crystal's structure and ground state.", "Nearly all the compounds of Po from which the hull is built are copies of like elements' compounds, so a missing competing phase is likelier than usual.", "Without spin–orbit coupling, the gap in r²SCAN+rVV10 of a compound of Pb, Bi or Po can be far wider than the real one, as it is in PbTe and Bi₂Te₃.", "With spin–orbit coupling a gap in r²SCAN+rVV10 is usually too narrow, so it needn't be nearer the real one than the gap without."], "values": {"filled_shells": {"Rb 4p": {"electrons_per_atom": 6.0, "centre_eV": -10.51, "lower_mark_eV": -10.8, "upper_mark_eV": -10.3}, "Nb 4d": {"electrons_per_atom": 3.9, "centre_eV": null, "lower_mark_eV": null, "upper_mark_eV": -1.2}, "Po 6p": {"electrons_per_atom": 4.8, "centre_eV": -0.77, "lower_mark_eV": -2.0, "upper_mark_eV": -0.1}, "Se 4p": {"electrons_per_atom": 4.7, "centre_eV": -1.42, "lower_mark_eV": -2.3, "upper_mark_eV": -0.3}}, "shares_within_0.3_eV_of_the_valence_band_top_percent": {"Po 6p": 55, "Se 4p": 38, "Nb 4d": 2, "the rest": 4}, "shares_within_0.3_eV_of_the_conduction_band_bottom_percent": {"Nb 4d": 62, "Se 4p": 19, "Po 6p": 3, "the rest": 16}, "shares_of_the_highest_filled_state_percent": {"Po 6p": 56, "Se 4p": 38, "Nb 4d": 1, "the rest": 5}, "shares_of_the_lowest_empty_state_percent": {"Nb 4d": 66, "Se 4p": 15, "the rest": 19}}, "structure": {"cell": {"a": 11.22, "c": 8.206}, "sites": [["Rb", "9b", 0.1476, 0.8524, 0], ["Nb", "3a", 0, 0, 0.623], ["Po", "3a", 0, 0, 0.286], ["Se", "9b", 0.2175, 0.7825, 0.3895]], "relaxed_in": "r²SCAN+rVV10", "starting_structure": "a guess, made by putting other elements into another crystal's structure, with its cell estimated from like compounds, by learned potentials and a fit to DFT's volumes"}, "ground_state": {"method": "r²SCAN+rVV10", "program": "our DFT code", "energy_above_hull_meV_per_atom": 52, "magnetic_order": "none"}, "notes_on_the_results": {"notes": ["Part of Nb 4d lies far down, among the s bands, which pull its lower mark down to −5.9 eV, and can pull its centre too, which comes out at −1.92 eV, so neither is given as a value.", "The highest energy at which Rb 4p holds most of the states is −10.20 eV, and the next band begins 7.65 eV above that."]}, "run_times": {"this_property": ["Our DFT code, r²SCAN+rVV10 single point with density of states (8 atoms, 4×4×4 k-mesh, 9×9×9 k-mesh for the density of states): 32 s on 16 vCPUs (Intel Xeon)."]}}